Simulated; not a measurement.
{"molecule": "MoCl3", "what": "The cross section and rate for the ionisation of molybdenum trichloride by electrons, with its polarisability, in the gas", "formula": "Cl3Mo", "about": "Each species is calculated as one molecule in vacuum, in its lowest form found. Molecules are chosen to fill series, and some have never been made.", "series": ["The ions of MCl3, in the gas", "The ions of MoCl2X, in the gas", "The ions of MoX3, in the gas", "The ions of MoCp₃₋ₙClₙ, in the gas", "The ions of MoHₙCl3, in the gas", "The ions of MoH₃₋ₙClₙ, in the gas", "The ions of MoMe₃₋ₙClₙ, in the gas", "The ions of MoFₙCl3, in the gas", "The ions of MoF₃₋ₙClₙ, in the gas", "The ions of MoClₙ, in the gas", "The ions of MoCl3Brₙ, in the gas", "The ions of MoCl₃₋ₙBrₙ, in the gas", "The ions of MoCl₃₋ₙIₙ, in the gas", "The ions of MoCl₃₋ₙ(NH2)ₙ, in the gas", "The ions of MoCl₃₋ₙ(NMe2)ₙ, in the gas", "The ions of MoCl₃₋ₙ(OH)ₙ, in the gas", "The ions of MoCl₃₋ₙ(OMe)ₙ, in the gas", "The ions of MoCl3(PMe3)ₙ, in the gas", "The ions of MoCl3(NCMe)ₙ, in the gas"], "method": {"structure": "The lowest form found of the neutral, a quartet, from starts that the learned potential OrbMol-v2 proposed. It was relaxed in ωB97X-D3(BJ), in PySCF.", "cross_section": "The binary-encounter-Bethe (BEB) model of Kim and Rudd (Phys. Rev. A 50, 3954), a formula with no fitted constant, on the binding and kinetic energies of Hartree–Fock orbitals from PySCF 2.15.1. Those are in def2-TZVP. The level with the largest share (84%) of the orbital that ωB97X-D3(BJ)'s ion lacks is moved to ωB97M-V's vertical ionisation energy, as is any that lies above that, and the others keep Hartree–Fock's energies, which are often too deep. The rates depend strongly on those levels, so they're rougher than the peak. It's the total over all the ions that a collision gives, but leaves out excitation followed by autoionisation. Orbitals of like energies are listed together. Atoms beyond Ne have that basis uncontracted, and SBKJC core potentials, after Huo and Kim (Chem. Phys. Lett. 319, 576). Ionisation from those cores is left out.", "on_G₀W₀'s_levels": "The same sum, on ωB97X-D3(BJ)'s orbitals in that basis, with their binding energies from PySCF's G₀W₀ (density-fitted, by analytic continuation), and with no level moved. Each estimates a band of the photoelectron spectrum, without spin–orbit coupling, though beyond about 20 eV a real band often breaks up into satellites. Levels that DFT puts deeper than 40 eV only keep DFT's energies, and are marked so. A level's make-up is Löwdin's, in the free atoms' orbitals. Each spin has levels of its own, which only roughly stand for the ion's multiplets.", "dipole_and_polarisability": "ωB97M-V without its VV10 term, in PySCF, with all electrons in x2c-TZVPPall and diffuse functions. The polarisability is the electronic part alone, from the dipole in small static fields."}, "checks_against_measurements": ["On 1 measured peak cross section of a transition metal's compound, BEB on Hartree–Fock's levels is off by 0.30 Å² (2.0%), but that is too few to judge. BEB on G₀W₀'s levels is off by 9.7%.", "The rates, and the cross sections away from the peak, aren't checked.", "On 23 measured first photoelectron bands of transition metals' compounds (mostly closed shells), G₀W₀ is off by a mean of 0.25 eV (2.6%) and at most 0.7 eV, which passes the limit of 5% that was set beforehand. Their deeper levels aren't checked.", "On 16 measured polarisabilities (of hydrides, halides, three metallocenes and OsO4), ωB97M-V is off by a mean of 0.31 Å³ (3.6%), which passes the limit of 6% that was set beforehand, as do its trends. It had no case like this one, so this counts as unchecked."], "vertical_ionisation_energy_eV": {"ωB97M-V": 9.31, "PBE0-D3(BJ)": 9.18, "r²SCAN-D4": 8.9, "B2GP-PLYP-D3(BJ)": 9.03, "CCSD(T)": 9.13}, "Hartree–Fock_orbitals_[binding_eV,kinetic_eV,electrons]": [[11.4, 43.0, 2, "moved to the ionisation energy"], [12.0, 42.2, 1], [12.6, 23.5, 1], [12.9, 23.7, 1], [13.3, 22.8, 5], [13.5, 22.8, 3], [14.7, 27.2, 2], [15.0, 28.8, 2], [15.1, 24.6, 1], [15.5, 31.6, 1], [15.5, 38.4, 2], [29.7, 15.9, 6], [48.7, 51.6, 1], [51.2, 50.0, 2], [55.4, 49.9, 2], [56.8, 49.7, 1], [82.5, 33.2, 1], [86.7, 32.7, 1]], "BEB_cross_section_Å²": {"10 eV": 0.0885, "12 eV": 0.357, "15 eV": 1.54, "20 eV": 4.93, "30 eV": 9.21, "50 eV": 12.6, "70 eV": 13.3, "100 eV": 12.9, "200 eV": 10.1, "500 eV": 5.91, "1000 eV": 3.57}, "its_peak": {"eV": 72, "Å²": 13.3}, "BEB_rate_coefficient_for_Maxwellian_electrons_m³_per_s": {"kT = 2 eV": {"value": 2.7e-16, "with_the_methods'_highest_and_lowest_ionisation_energies": [2.7e-16, 3.1e-16]}, "kT = 3 eV": {"value": 2.4e-15, "with_the_methods'_highest_and_lowest_ionisation_energies": [2.4e-15, 2.6e-15]}, "kT = 5 eV": {"value": 1.7e-14, "with_the_methods'_highest_and_lowest_ionisation_energies": [1.7e-14, 1.8e-14]}, "kT = 10 eV": {"value": 9.1e-14, "with_the_methods'_highest_and_lowest_ionisation_energies": [9.1e-14, 9.3e-14]}}, "on_G₀W₀'s_levels": {"G₀W₀_levels_[binding_eV,kinetic_eV,electrons,make-up]": [[9.4, 49.4, 2, "59% Mo 4d, 39% Cl 3p"], [9.9, 44.2, 1, "73% Mo 4d"], [12.0, 24.0, 2, "100% Cl 3p"], [12.4, 23.2, 3, "91% Cl 3p"], [12.6, 23.4, 5, "98% Cl 3p"], [13.3, 30.2, 2, "61% Cl 3p, 39% Mo 4d"], [13.7, 28.4, 2, "73% Cl 3p, 24% Mo 4d"], [14.0, 25.1, 1, "85% Cl 3p"], [14.1, 29.2, 3, "70% Cl 3p, 24% Mo 4d"], [25.1, 16.1, 6, "91% Cl 3s"], [44.9, 51.1, 1, "100% Mo 4p", "DFT's"], [46.6, 49.9, 2, "98% Mo 4p", "DFT's"], [48.4, 50.0, 3, "99% Mo 4p", "DFT's"], [73.4, 33.3, 1, "98% Mo 4s", "DFT's"], [75.3, 33.1, 1, "98% Mo 4s", "DFT's"]], "BEB_cross_section_Å²": {"10 eV": 0.0793, "12 eV": 0.435, "15 eV": 2.44, "20 eV": 6.3, "30 eV": 11.1, "50 eV": 14.7, "70 eV": 15.2, "100 eV": 14.6, "200 eV": 11.4, "500 eV": 6.57, "1000 eV": 3.95}, "its_peak": {"eV": 69, "Å²": 15.2}, "BEB_rate_coefficient_for_Maxwellian_electrons_m³_per_s": {"kT = 2 eV": 3.7e-16, "kT = 3 eV": 3.2e-15, "kT = 5 eV": 2.2e-14, "kT = 10 eV": 1.1e-13}, "agreement": "Its first level, at 9.36 eV, is within 1% of ωB97M-V's vertical ionisation energy without its spin–orbit shift. Its peak is 15% above that on Hartree–Fock's levels, and its rate at kT = 3 eV is 35% above theirs."}, "in_ωB97M-V": {"dipole_moment_D": 0.0, "mean_polarisability_Å³": 12.4}, "atoms_in_ωB97X-D3(BJ)_Å": "Mo 0.000 0.000 0.000; Cl 1.075 -1.309 -1.459; Cl 0.026 2.220 -0.261; Cl -1.101 -0.912 1.719", "run_times": ["ωB97X-D3(BJ) relaxations of a neutral species, with its vibrations, and its single points in four functionals and with spin–orbit coupling, and its ions at that structure, its Hartree–Fock orbitals and its dipole in small fields, in PySCF (4 atoms): 894 s on 4 vCPUs (AMD EPYC).", "ωB97X-D3(BJ) single points of a neutral and its cation, with the neutral's Hartree–Fock orbitals and G0W0 levels, in PySCF (4 atoms): 101 s on 4 vCPUs (Intel Xeon)."]}